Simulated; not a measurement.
{"material": "amorphous Mo₆₀W₄₀", "nominal_atomic_percent": {"Mo": 60.0, "W": 40.0}, "how_its_cells_were_made": "The learned potential PET-MAD-S 1.6 cooled 6 melts of about 100 atoms (starting temperature 2500 to 2600 K) at 20 to 180 K/ps, with its pressure corrected to DFT's, to 45% of their starting temperature, and then to 300 K in a few ps. VASP, in r²SCAN at one k-point, without spin, then relaxed each glass's atoms and volume at 0 K. So fast a quench leaves more disorder than a real glass has, and the composition may really crystallise or unmix.", "cells": 4, "density": {"method": "The volume that VASP's r²SCAN gave after the learned potential's quench.", "known_error": "Against 31 measured amorphous metals it was 3% high on average, and its root-mean-square error in a change was 9%.", "g_per_cm3": 13.4}, "resistivity": {"method": "Calculated by the Kubo–Greenwood formula, in r²SCAN without spin, by our plane-wave PAW DFT code, at 500 eV on a shifted 3×3×3 mesh. The formula's delta function is broadened to a half-width of 0.1 eV at 1/e of its height. The cells' conductivities are averaged over the axes and then over the cells. The structure is VASP's relaxed one, with no thermal motion, so the temperature enters only by the Fermi function. Spin–orbit coupling, localisation beyond the cell, and a real sample's impurities, voids and surfaces are left out.", "known_error": "It narrowly missed our bar on 93 measured amorphous metals with under 40% of Mn, Fe and Co. It was about 10% low on average, and the root-mean-square error of the logarithm was 26% (32% among films), against 53% for one constant. By a split made afterwards, the 71 that are based on transition metals give 21% against 28%, with 83% of clearly different pairs in the right order, where our bar is 85%. All ten that measure over 300 µΩ cm came out at 0.4 to 0.7 of that. Only one of the 93 held nitrogen, and none was a boride or phosphide of an early transition metal.", "numerical_tests": "In tests on other cells, a 4×4×4 mesh moved seven resistivities by −2 to +7%. In PBEsol, 200 atoms moved three glasses' by about 1%, and raised a better conductor's by 19%. Our own sum on VASP's matrix elements agreed within 3% in three cells, in r²SCAN and PBEsol.", "cautions": ["Some of these results are doubtful; see the notes after them."], "at_300_k_microohm_cm": 112.0, "its_standard_error_over_the_cells": 3.0, "by_cell_microohm_cm": {"1": 109.0, "2": 108.0, "3": 113.0, "4": 119.0}, "at_other_broadenings_microohm_cm": {"0.05 eV": 117.0, "0.2 eV": 109.0, "0.4 eV": 107.0}, "notes_on_the_results": {"cautions": ["In cells 1 and 2, Bragg reflections are stronger than in most of our glasses, and such partial order can lower the resistivity.", "In cell 4, the program found no broadening at which the conductivity is level at 300 K.", "Among the checked alloys that were calculated at 100 to 200 µΩ cm, one constant did as well as this method (22%), so a small difference from another such alloy may not be real."]}}, "thermal_conductivity": {"method": "The electrons' part is from the same Kubo–Greenwood sums, in r²SCAN without spin, by our plane-wave PAW DFT code. The vibrations' part is by the harmonic theory of Allen and Feldman, in r²SCAN without spin, by our plane-wave PAW DFT code. That relaxed the atoms of cells 1 and 2 again, and found the force constants by perturbation theory, at 500 eV and Γ with the levels smeared by 0.2 eV. They were interpolated to 4×4×4 wavevectors, and the theory's delta function was given a standard deviation of 0.5 to 0.51 meV. The structure is frozen at every temperature. Anharmonicity and the long free paths of sound waves are left out.", "known_error": "It failed our check on 17 totals from laboratories, with a root-mean-square error of the logarithm of 44%, against 42% for a guess from one resistivity for all. Without one paper's three Fe–Sn films, whose values are indirect, those are 27 and 39%. By a split made afterwards, the seven non-magnetic ones, all bulk glasses of Zr or Pd, give 9 and 15%, but are too few to judge by. The electrons' part has the resistivity's error. In five non-magnetic glasses the vibrations' part was 0.4 to 0.8 of what the measured total leaves after the Wiedemann–Franz law. Only room temperature was compared.", "total_at_300_k_w_per_m_k": 7.37, "electrons_part_at_300_k_w_per_m_k": 6.7, "their_lorenz_number_v2_per_k2": 2.5e-08, "vibrations_part_at_300_k_w_per_m_k": 0.67, "total_by_temperature_w_per_m_k": {"100 K": 2.7, "150 K": 3.9, "200 K": 5.06, "250 K": 6.22, "300 K": 7.37, "400 K": 9.68, "500 K": 12.0, "600 K": 14.3}}, "thermopower": {"method": "The same Kubo–Greenwood sums, in r²SCAN without spin, by our plane-wave PAW DFT code.", "known_error": "It isn't converged in the mesh or the broadening, and halving or doubling that flipped its sign in about a third of 270 alloys. In three papers' nine glasses, eight of them based on Ca or Ga, its sign was right, and its root-mean-square error was 4 µV/K, against 6 for guessing zero. It didn't follow their changes with composition.", "at_300_k_microvolt_per_k": 2.2, "its_standard_error_over_the_cells": 2.0, "at_other_broadenings_microvolt_per_k": {"0.05 eV": 5.1, "0.2 eV": 0.7}}, "density_of_states": {"method": "Our sums over the same levels, in r²SCAN without spin, by our plane-wave PAW DFT code, each broadened by exp(−x²/s²) with s = 0.15 eV, and counting both spins.", "known_error": "It wasn't checked against measurements. A measured Sommerfeld coefficient is larger than the bare one, by the electrons' coupling to vibrations and spins.", "at_the_fermi_level_per_ev_and_atom": 0.77, "bare_sommerfeld_coefficient_mj_per_k2_and_mole_of_atoms": 1.8, "by_depth_below_the_fermi_level_per_ev_and_atom": {"0.5 eV": 0.87, "1 eV": 0.99, "1.5 eV": 1.07, "2 eV": 1.18, "2.5 eV": 1.33, "3 eV": 1.4, "3.5 eV": 1.09, "4 eV": 0.82, "4.5 eV": 1.04, "5 eV": 0.88, "5.5 eV": 0.44, "6 eV": 0.17, "6.5 eV": 0.12, "7 eV": 0.09, "7.5 eV": 0.05, "8 eV": 0.04}}, "thermodynamics": {"method": "Our harmonic sums over the modes of cells 1 and 2, in r²SCAN without spin, by our plane-wave PAW DFT code, at constant volume and with no part for electrons or spins.", "known_error": "They weren't checked against measurements. They leave out anharmonicity, expansion, the glass transition and the configurational entropy.", "heat_capacity_j_per_g_k": {"100 K": 0.127, "150 K": 0.157, "200 K": 0.17, "250 K": 0.177, "300 K": 0.181, "400 K": 0.185, "500 K": 0.187, "600 K": 0.188}, "vibrational_entropy_at_300_k_j_per_k_and_mole_of_atoms": 35.4, "zero_point_energy_mev_per_atom": 28.7}, "notes_on_the_results": {"remarks": ["3 of the 6 melts showed Bragg peaks at first, and ended amorphous only when cooled again, faster.", "2 of the 6 melts ended with crystallites or stacked layers, and are left out."]}, "run_times": ["r²SCAN ground state and Kubo–Greenwood sums in our DFT code, 4 runs (100 atoms): 321 to 358 s each on 16 vCPUs (AMD EPYC).", "r²SCAN relaxation, perturbation theory and Allen–Feldman sums in our DFT code, 2 runs (100 atoms): 893 to 919 s each on 16 vCPUs (AMD EPYC)."]}